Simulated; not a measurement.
{"formula": "V10Si6C", "space_group": "P-31m", "property": "surface energy and work function", "of": {"face": "(1 0 -1 1)", "termination": "V, with VSi at 0.55 Å beneath it as cut"}, "method": {"name": "r²SCAN on a slab", "program": "dft", "known_error": "In our r²SCAN tests on four faces of Fe and Ni, work functions were 0.25 to 1.0 eV too low, and Fe's mean surface energy matched measurement; other magnets' are untested."}, "notes": ["The slab was started in the crystal's magnetic order, and no other was tried at the face.", "The surface stress is rough: in our test on one face of a metal, it went from 0.8 to 1.9 N/m with the mesh and the thickness.", "The cut parts a slightly buckled plane of atoms, and a face that ends in the whole plane can have very different values.", "The cut breaks 32.5 V–Si (2.46 to 2.68 Å) and 32.5 V–V (2.40 to 3.03 Å) bonds per nm², for the two new faces together.", "The slab is bare and stoichiometric. A learned potential (PET-OMat) chose its cut and starting positions, from which r²SCAN relaxed it. A reconstruction may have been missed, and no other thickness was tried."], "caution": "The crystal's structure or ground state is in some doubt; see the notes after the results.", "structure": {"cell": {"a": 7.1, "c": 4.791}, "sites": [["V", "2c", "1/3", "2/3", 0], ["V", "2d", "1/3", "2/3", 0.5], ["V", "6k", 0.2377, 0, 0.2456], ["Si", "6k", 0.4016, 0, 0.7428], ["C", "1a", 0, 0, 0]], "relaxed_in": "r²SCAN", "starting_structure": "a guess, made by putting other elements into another crystal's structure, and relaxing or resizing it with learned potentials", "slab": {"atoms": 51, "thickness_A": 11.3, "surface_cell": {"a": 7.1, "b": 8.57, "gamma": 65.5}}}, "values": {"surface_energy_J_per_m2": 2.72, "work_function_eV": 3.86, "tensile_surface_stress_averaged_over_directions_N_per_m": 0.4, "outer_atoms_move_out_from_slab_middle_A": {"V": -0.28}}, "ground_state": {"method": "r²SCAN", "program": "dft", "energy_above_hull_meV_per_atom": 0, "magnetic_order": "ferromagnetic", "kind_of_order_is_decided_in_this_method": false}, "notes_on_the_results": {"notes": ["The remaining notes are on the crystal's structure and ground state.", "The magnetic order is undecided, since the lowest states are too close to rank with confidence. DFT often gives a metal weak moments that the real one lacks, so this one's may not be real."]}, "run_times": {"this_property": ["The learned potential PET-OMat, first guess at the structure, which DFT may not use (17 atoms): 9 s on 4 vCPUs (Intel Xeon).", "The learned potential PET-OMat, screening and relaxations of candidate slabs, 4 runs: from 29 s (at most 96 atoms, 1 face) to 1.9 min (at most 96 atoms, 11 faces) on 16 vCPUs, summing to 4.2 min.", "r²SCAN relaxation in a fixed cell, 4 runs (spin-polarised, cell with vacuum): from 89 s (51 atoms, 36 k-points, 5 steps) to 4.6 min (51 atoms, 30 k-points, 6 steps) on 16 vCPUs (AMD EPYC), summing to 12 min.", "r²SCAN single point, 10 runs (spin-polarised): from 38 s (17 atoms, 896 k-points) to 3.5 min (51 atoms, 56 k-points, cell with vacuum) on 16 vCPUs, summing to 20 min.", "Together these used 9.5 vCPU-hours.", "These runs were for 4 cuts of its faces together."]}}